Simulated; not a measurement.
{"formula": "CoSb3", "space_group": "Im-3", "property": "relaxed structure and ground state", "method": {"name": "PBEsol", "program": "dft", "in_general": "The crystal is relaxed with density functional theory in a plane-wave PAW code, using PBEsol, a GGA functional, with spin. DFT starts from a learned potential's guess (PET-MAD or PET-OMat) where that lies near the starting structure, and from the starting structure too where the guess goes far. A few collinear magnetic orders are tried wherever a moment survives, and the relaxation keeps the starting symmetry unless such an order lowers it. All this is at 0 K, for perfectly ordered crystals, without zero-point energy, spin–orbit coupling, a Hubbard U or long-range dispersion forces."}, "structure": {"cell": {"a": 8.984}, "sites": [["Co", "8c", 0.25, 0.25, 0.25], ["Sb", "24g", 0, 0.1597, 0.3333]], "relaxed_in": "PBEsol", "starting_structure": "a measured one from the Crystallography Open Database", "before_relaxation": {"space_group": "Im-3", "cell": {"a": 9.035}, "sites": [["Co", "8c", 0.25, 0.25, 0.25], ["Sb", "24g", 0, 0.1602, 0.3351]]}}, "values": {"volume_Å3_per_atom": 22.66, "density_g_per_cm3": 7.77, "formation_energy_eV_per_atom": -0.223, "band_gap_eV": 0.27, "least_direct_gap_eV": 0.27, "magnetic_order": "none"}, "measured": ["Measured at an unlisted temperature: a = 9.035 Å (Acta Chemica Scandinavica A 28, 99, 1974; COD 9015513). The relaxed volume is 1.7% smaller. In the measured cell, the relaxed fractional coordinates put every atom within 0.02 Å of its measured place."], "notes_on_the_results": {"notes": ["Relaxed CoSb₃: space group Im-3, 16 atoms in the primitive cell, 22.66 Å³ per atom, 7.77 g/cm³", "Neighbours: Co has 6 Sb at 2.50 Å [octahedron, angles 86 to 94°]. Sb has 2 Co at 2.50 Å (128° apart) and 2 Sb at 2.87 and 3.00 Å.", "Formation energy: −0.223 eV per atom, from ferromagnetic hcp Co (space group P6_3/mmc) and rhombohedral Sb (space group R-3m).", "Magnetism: no moments survive from a start with parallel spins.", "Band gap (PBEsol): 0.27 eV, direct, at Γ."]}, "run_times": {"this_calculation": ["PBEsol single point, 5 runs (16 atoms): from 8 s (32 k-points, light settings) to 26 s (32 k-points, spin-polarised, light settings) on 4 vCPUs, summing to 89 s.", "PBEsol relaxation (16 atoms, 4×4×4 k-mesh, 5 steps): 41 s on 4 vCPUs (Intel Xeon).", "PBEsol single point with band energies, 3 runs (16 atoms, 4×4×4 k-mesh): from 11 s (bands at 2 k-points) to 48 s (bands at 38 k-points) on 4 vCPUs (AMD EPYC), summing to 71 s.", "Together these used 13 vCPU-minutes."]}}